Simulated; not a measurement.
{"formula": "Sc2RuPdGa4", "space_group": "Amm2", "property": "plasma frequency and Fermi velocity", "method": {"name": "r²SCAN", "program": "The DFT code and BoltzTraP2 26.3.1", "known_error": "In our tests on 28 metals, its plasma frequencies missed the measured ones by 13% in the median and were mostly too high, most of all in the magnets Fe and FeSn, at 1.7 and 2.6 times the measured."}, "notes": ["BoltzTraP2 interpolated the bands from 684 irreducible k-points. The sums over the Fermi surface are at 300 K, without spin–orbit coupling. The plasma frequency is Drude's, unscreened. All electrons are taken to have one mean free path λ, which isn't calculated. Correlations that make electrons heavier are left out."], "values": {"plasma_frequency_eV": 3.93, "rms_fermi_velocity_1e5_m_per_s": 3.88, "resistivity_times_mean_free_path_1e-16_ohm_m2": 13.4, "lowest_plasma_frequency_eV": 3.2, "highest_plasma_frequency_eV": 4.57, "resistivity_times_mean_free_path_along_best_axis_1e-16_ohm_m2": 10.1, "resistivity_times_mean_free_path_along_worst_axis_1e-16_ohm_m2": 19.6}, "structure": {"cell": {"a": 6.474, "b": 4.24, "c": 9.74}, "sites": [["Sc", "2a", 0, 0, 0], ["Sc", "2b", 0.5, 0, 0.1636], ["Ru", "2a", 0, 0, 0.28], ["Pd", "2b", 0.5, 0, 0.8768], ["Ga", "4c", 0.199, 0, 0.7079], ["Ga", "4c", 0.3, 0, 0.447]], "relaxed_in": "r²SCAN", "starting_structure": "a calculated one from the Open Quantum Materials Database"}, "ground_state": {"method": "r²SCAN", "program": "dft", "energy_above_hull_meV_per_atom": 38, "magnetic_order": "none"}, "notes_on_the_results": {"notes": ["The plasma frequency is 4.57 eV along b, 3.88 along c and 3.20 along a, with a root mean square of 3.93. On their own k-mesh, these sums have 0.66 states per eV and atom at the Fermi level.", "The resistivity times λ is 10.1 × 10⁻¹⁶ Ω m² along b, 13.4 along c and 19.6 along a, with a harmonic mean of 13.4."]}, "run_times": {"this_property": ["r²SCAN single point with band energies (8 atoms, 320 k-points, bands at 108 k-points): 27 s on 4 vCPUs (AMD EPYC).", "r²SCAN single point with band energies, 4 runs (8 atoms, 320 k-points): from 17 s (bands at 261 k-points) to 20 s (bands at 684 k-points) on 16 vCPUs, summing to 73 s.", "BoltzTraP2, band interpolation and Boltzmann transport, 3 runs (8 atoms, 6 bands): from 4 s (108 irreducible k-points) to 6 s (684 irreducible k-points) on 4 vCPUs (AMD EPYC), summing to 14 s.", "Together these used 22 vCPU-minutes."]}}